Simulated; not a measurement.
{"formula": "CdGaON", "space_group": "Pca2_1", "property": "doping limits", "method": {"name": "r²SCAN supercells of the charged native defects, at one k-point, corrected for their size, and set against HSE06's band edges", "program": "VASP 6.6.1, with our DFT code for the band edges and the permittivity, and pydefect 0.10.1 for the correction", "known_error": "Where two crystals' limits differed by 0.75 eV or more, the one with the lower value had reached the higher measured carrier density in 26 of 26 p-type pairs, mostly against three oxides, and 36 of 47 n-type ones, and in wide gaps the limits can be too hopeful by 0.7 eV or more."}, "notes": ["The limits are from vacancies of Cd, Ga, O and N; interstitial Cd, Ga, O and N; the antisites O on N, O on Cd, O on Ga, N on Cd, N on Ga, Cd on O, Cd on N, Ga on O, Ga on N, Ga on Cd, N on O and Cd on Ga. Net charges are in brackets, with any spin. With its electrons paired, each is taken at its usual charges, or, if it has none, at growing charges of both signs, up to one that is too great for it, and beyond 4 only as far as its ions' full charges lead. Unpaired electrons are tried where one of those states has a level for them. A listed state needn't be the defect's stable one anywhere in the gap, and at a high charge may include carriers that the host traps beside it. The supercell has 64 atoms, and its images lie 10.5 Å apart. There, at one mean-value k-point, away from Γ, VASP relaxed 155 defect structures with PBEsol, and then, with r²SCAN, each defect's best at each charge that it held. A relaxation stops, often at its first step in the second functional, once it is predicted to gain under 4 meV more in the first or 8 meV in the second, and that gain is counted. One that runs out of steps may have up to 50 meV left. The size correction (after Kumagai and Oba) uses a static permittivity of 10.1 to 12.8 by axis.", "A limit is the Fermi level at which the first of these native defects costs nothing, and says nothing of whether a dopant dissolves or is shallow.", "The remaining notes are on the crystal's structure and ground state.", "The gap of an oxide of Zn, Cd, In or tetravalent Sn in r²SCAN is often half the real one."], "structure": {"cell": {"a": 5.803, "b": 6.92, "c": 5.347}, "sites": [["Cd", "4a", 0.0711, 0.1448, 0], ["Ga", "4a", 0.0909, 0.6051, 0.0097], ["O", "4a", 0.0479, 0.1516, 0.4268], ["N", "4a", 0.1042, 0.5937, 0.3694]], "relaxed_in": "r²SCAN", "starting_structure": "a calculated one from the Open Quantum Materials Database"}, "values": {"host_band_gap_eV": 1.65, "p_type_limit_above_valence_band_eV": 1.79, "n_type_limit_below_conduction_band_eV": -1.24, "growth_for_these_limits": "the only one that competing phases leave"}, "ground_state": {"method": "r²SCAN", "program": "our DFT code", "energy_above_hull_meV_per_atom": 51, "magnetic_order": "none"}, "notes_on_the_results": {"notes": ["Aligned by the mean electrostatic potential, HSE06's valence-band top lies 0.55 eV below r²SCAN's, and its conduction-band bottom 0.23 eV above r²SCAN's, whose gap is 0.87 eV with the supercell's settings. The chemical potentials are bounded by the crystal's competing phases, calculated in our DFT code with r²SCAN at 0 K, and by N₂ and O₂ at 1000 K and 1 bar, with free energies from CODATA and the NIST-JANAF tables. Any lower form of its own formula is ignored. These energies put the crystal 48 meV per atom above its competing phases of other formulas, so it is taken as level with them, which narrows the chemical potentials' range or fixes them.", "p-type limit: 1.79 eV, counted from the valence-band top into the gap. With the Fermi level there, O on N (+) costs nothing. This is with chemical potentials, counted from the elements at 0 K, of 0.00 eV for Cd, −1.31 eV for Ga, −2.61 eV for O and 0.00 eV for N, in equilibrium with elemental Cd, solid GaN from the Materials Project and solid Ga₂O₃ from the Materials Project. By these energies the crystal can't form from N₂ and O₂ at 1000 K and 1 bar (−1.03 eV for N and −1.10 eV for O).", "In that growth, with the Fermi level at the valence-band top, the formation energies, in the order in which the donors would pin it, are −1.79 eV for O on N (+), −1.72 eV for Ga on Cd (+), −0.98 eV for the O vacancy (2+), −0.90 eV for the N vacancy (3+), −0.60 eV for interstitial Ga (3+), −0.17 eV for the N vacancy (2+, spin 1/2), −0.17 eV for Cd on O (3+, spin 1/2), −0.05 eV for Cd on O (2+), −0.01 eV for interstitial Cd (2+), 0.00 eV for the O vacancy (+, spin 1/2), 0.00 eV for Cd on O (4+), 0.16 eV for Cd on N (3+), 0.35 eV for Ga on O (3+), 0.50 eV for interstitial N (3+), 0.86 eV for Cd on N (5+), 0.93 eV for Ga on O (5+), 1.03 eV for Cd on N (4+, spin 1/2), 1.09 eV for Ga on N (4+), 1.16 eV for Ga on O (4+, spin 1/2), 1.80 eV for Ga on N (6+), 1.77 eV for Ga on N (5+, spin 1/2), 0.42 eV for the N vacancy (+), 0.88 eV for interstitial N (2+, spin 1/2), 1.97 eV for Ga on O (2+, spin 1/2), 2.17 eV for N on Ga (2+), 3.50 eV for N on Cd (3+), 1.64 eV for interstitial N (+, spin 1), 3.87 eV for Ga on N (2+, spin 1), 4.27 eV for N on Cd (2+, spin 1/2), 2.35 eV for N on Cd (+), 2.47 eV for interstitial Ga (+), 5.47 eV for O on Cd (2+), 3.27 eV for Ga on O (+), 3.66 eV for N on Ga (+, spin 1/2), 4.82 eV for Ga on N (+, spin 1/2) and 7.69 eV for O on Ga (+). Where a defect costs more at a greater charge, by these energies it never takes that charge with the Fermi level in the gap. O on N (+) has 3 Ga at 1.98 Å and 1 Cd at 2.30 Å, where N had 3 Ga at 1.93 Å and 1 Cd at 2.19 Å.", "n-type limit: −1.24 eV, counted from the conduction-band bottom into the gap, and so inside the band. Only with the Fermi level there would N on O (−) cost nothing. This is in the same growth.", "In that growth, with the Fermi level at the conduction-band bottom, the formation energies, in the order in which the acceptors would pin it, are 1.24 eV for N on O (−), 2.97 eV for the Cd vacancy (2−), 4.16 eV for interstitial O (2−), 2.25 eV for Cd on Ga (−), 7.37 eV for the Ga vacancy (3−), 7.50 eV for interstitial N (3−), 8.53 eV for Ga on O (3−), 6.00 eV for O on Cd (2−), 3.00 eV for the Cd vacancy (−, spin 1/2), 6.24 eV for interstitial N (2−, spin 1/2), 6.39 eV for the Ga vacancy (2−, spin 1/2), 10.29 eV for Cd on N (3−), 7.12 eV for Ga on O (2−, spin 1/2), 7.96 eV for Ga on N (2−), 4.29 eV for interstitial O (−, spin 1/2), 4.45 eV for interstitial N (−), 9.11 eV for Cd on N (2−, spin 1/2), 4.70 eV for N on Cd (−), 5.33 eV for O on Cd (−, spin 1/2), 6.42 eV for Ga on O (−), 7.03 eV for Ga on N (−, spin 1/2), 7.68 eV for Cd on N (−) and 7.94 eV for O on Ga (−). Where a defect costs more at a greater charge, by these energies it never takes that charge with the Fermi level in the gap. N on O (−) has 1 Ga at 1.90 Å and 3 Cd at 2.13 to 2.22 Å, where O had 1 Ga at 1.92 Å and 3 Cd at 2.20 to 2.29 Å.", "O on Cd (4+), O on Cd (+), O on Cd (3+), O on Ga (3+), O on Ga (2+), N on Ga (4+) and N on Ga (3+) are left out, since each doesn't hold that charge here, and takes electrons from the valence band or from distant atoms. Interstitial Ga (2+), Cd on N (+), Ga on N (3+), the N vacancy (3−), the N vacancy (−), the N vacancy (2−), O on Cd (4−), O on Cd (3−), O on Ga (3−), O on Ga (2−), N on Cd (3−), N on Cd (2−), N on Ga (2−), N on Ga (−), Cd on O (2−), Cd on O (−), Ga on N (4−), Ga on N (3−) and Ga on Cd (−) are left out, since each doesn't hold that charge here, and gives electrons to the conduction band or to distant atoms. Whether a defect holds a charge was tested only in PBEsol or r²SCAN, so a state that is left out might be held with the Fermi level between r²SCAN's band edge and HSE06's. The n-type limit lies beyond r²SCAN's own band edge, so such a state could pin the Fermi level sooner. A hole or an electron in a wide orbital that is made of a band's own states is taken to move with that band's edge from r²SCAN to HSE06. The formation energies above include that change, which is 0.55 eV for Cd on N (4+, spin 1/2), 0.23 eV for Ga on O (2+, spin 1/2), 0.55 eV for Ga on O (4+, spin 1/2), 0.23 eV for Ga on N (2+, spin 1), 0.91 eV for Cd on N (−), 0.46 eV for Cd on N (3−) and 0.91 eV for Cd on N (2−, spin 1/2). Far inside a band, a charge state that wasn't calculated can form first. So may one that the defect doesn't hold at the band's edge. Such a limit can therefore be too hopeful, by up to about 1 eV."]}, "run_times": {"this_property": ["Our DFT code, r²SCAN single point (16 atoms, 48 k-points): 13 s on 4 vCPUs (Intel Xeon 6975P-C).", "Our DFT code, HSE06 single point (16 atoms, 90 k-points): 99 s on 16 vCPUs (AMD EPYC).", "Our DFT code, r²SCAN single point with band energies (16 atoms, 108 k-points, bands at 4 k-points): 3 s on one H100 GPU.", "Our DFT code, r²SCAN DFPT Γ-point phonons, permittivity and Born charges with their ground state (16 atoms, 120 k-points, 1,188-point k-mesh for the density and further k-points of its own for the field's response): 8.2 min on 16 vCPUs (AMD EPYC).", "pydefect, finite-size charge corrections, 217 runs: 2 to 4 s each on 4 vCPUs, summing to 8.2 min.", "Its runs, timed or not, include those on the perfect crystal, and any on an element, but not those behind its hull of competing phases."]}}